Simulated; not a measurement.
{"material": "amorphous SiO₂/largely crystalline HfO₂ with an oxide layer of 50% Al and 50% Mg", "family": "dipole layers between amorphous silica and largely crystalline hafnia", "design": {"dopant": "Al", "codopant": "Mg", "share": 50}, "added_cations_1e14_per_cm2": {"Al": 3.63, "Mg": 3.63}, "method": "Learned potentials made this structure. NEP89 quenched the two films, and PET-MAD relaxed them, and then, with every mass set to 25 u, melted the middle of the stack at 5000 K, held it at 3200 K for 4.5 ps, cooled it to 1400 K in 9 ps and then to 100 K, and relaxed it. r²SCAN at 500 eV (PAW, Γ point, dipole correction) then relaxed it for up to 12 steps, towards 0.12 eV/Å. Atoms tagged 0 stayed where the potentials put them, and those tagged 2 moved as one body. The undoped stacks' and crystalline oxides' values were calculated beforehand in the DFT code, with the same PAW files. A threshold shift is the vacuum step of a blank, which is the same stack with a layer of HfO₂, less this stack's.", "check_against_measurements": "This method missed its check: for six elements, differences between mean shifts were 0.32 V off, where 0.25 was allowed and predicting no change gives 0.44. That supports a large change's direction, and not its size. The other quantities are unchecked. Measured with Al alone, in other stacks: +40 mV for each 10¹⁴/cm² (Suarez-Segovia et al., IEEE Electron Device Letters), and +0.12 V for 0.56 nm of its oxide (Zheng et al., IEEE Transactions on Electron Devices, 2022).", "limits": "There is no silicon channel, gate metal or fixed charge, and the layer was put at the interface by hand. The potentials have no explicit long-range electrostatics. PET-MAD's energies favour large dipoles more than r²SCAN's do, so it probably exaggerates differences between layers. The slab's free faces can set its gap. The melt's height is fixed by an assumed volume for each oxide, which the added thickness mostly repeats.", "note": "This is one small glass. Its step scatters from glass to glass by 0.6 to 1.2 V, depending on the layer, so only the mean of many is a prediction. A state's shares are as the DFT code divides it among the atoms, and another division would give other shares.", "zero_of_the_shifts": "The blank only adds HfO₂ to HfO₂, which should shift nothing, yet its vacuum step lies 0.26 ± 0.05 V from that of the stack with no layer, for an unknown cause. So the zero of these shifts is unsure by about that much, and those from the blank were mostly more negative than the measured ones.", "threshold_shift_of_all_cells_V": {"mean": -0.264, "standard_error": 0.083, "cells": 128, "mean_from_the_stack_with_no_layer": 0.0}, "r2SCAN": {"vacuum_step_hafnia_less_silica_eV": -0.942, "slab_gap_eV": 4.449, "highest_filled_state_shares": {"O": 0.94, "Si": 0.03, "Hf": 0.0, "Mg": 0.03, "Al": 0.0}, "lowest_empty_state_shares": {"O": 0.4, "Si": 0.0, "Hf": 0.6, "Mg": 0.0, "Al": 0.0}, "threshold_shift_V": -0.676, "largest_force_left_eV_per_angstrom": 0.116, "dopants": {"Al": {"effective_coordination_number": 4.15, "oxygen_bond_angstrom": 1.795, "share_of_its_oxygens_on_Si": 0.29, "share_of_its_oxygens_on_Hf": 0.79}, "Mg": {"effective_coordination_number": 4.35, "oxygen_bond_angstrom": 2.065, "share_of_its_oxygens_on_Si": 0.62, "share_of_its_oxygens_on_Hf": 0.5}}, "Si_O_Si_bridges": 39, "oxygens_on_one_Si": 18, "O_O_bonds": 0}, "structure_from_the_learned_potentials": {"cell_angstrom": [10.5, 10.5, 28.0], "elements": "O O O O O O Si Si O Si Si O Si Si O O O Si O O O O O Si O Si O O O O O O Si O O Si Si Si O Si O O O O Si O O O Si O O Si Si Si O Si O O O Si O Si O O O Si O O O Si O O O Hf O Hf O O Hf O O O O O Hf Hf O O O O O O Hf O Hf O O O O Hf O O O O O O Hf Hf Hf Hf O O Hf O O O Hf Hf O O O Hf O O O Hf Hf Hf O Hf O O O Hf Hf O O Hf O O O O O Hf Mg O O O O Mg O O Al O Al O O Al Mg Al O Mg", "tags": "010010110101110000001111100001100101110110010101000011100010001111111111211221122212122212112112111122211112121122222122212122222121121112112111111111111111111111", "positions_angstrom": [[6.141, 8.973, 7.325], [0.696, 2.731, 12.279], [9.391, 1.949, 9.085], [10.166, 5.298, 6.279], [1.011, 7.642, 9.796], [6.963, 2.756, 8.437], [8.301, 3.221, 9.243], [8.616, 9.641, 12.286], [1.742, 6.793, 5.507], [1.856, 6.702, 10.795], [8.683, 5.002, 6.885], [8.854, 0.46, 11.19], [8.26, 3.576, 14.632], [3.562, 3.326, 14.048], [5.403, 3.307, 6.479], [3.148, 7.397, 7.683], [1.824, 9.548, 8.008], [3.17, 6.574, 6.279], [3.683, 3.306, 8.457], [4.172, 9.455, 9.074], [2.06, 7.551, 12.145], [5.731, 5.882, 15.151], [6.26, 6.716, 12.771], [4.03, 3.048, 10.051], [3.265, 6.184, 10.134], [0.199, 6.823, 6.029], [8.494, 9.266, 6.601], [4.538, 7.1, 5.55], [6.724, 8.22, 5.029], [1.989, 0.178, 11.87], [7.929, 2.451, 13.505], [7.877, 6.436, 6.663], [0.592, 8.653, 8.595], [1.062, 5.295, 11.207], [10.077, 9.801, 9.078], [9.031, 0.413, 9.527], [6.97, 6.28, 14.161], [4.494, 9.429, 13.803], [7.638, 0.006, 8.839], [6.044, 7.913, 11.724], [2.931, 9.464, 14.116], [3.407, 5.007, 6.53], [8.854, 4.558, 8.458], [9.039, 3.006, 18.0], [5.357, 8.448, 5.968], [4.983, 4.327, 10.652], [4.016, 9.436, 6.31], [2.531, 3.139, 10.651], [8.147, 7.855, 5.819], [7.968, 3.675, 6.199], [6.979, 1.038, 6.492], [7.304, 10.127, 7.312], [1.541, 1.364, 12.903], [4.825, 5.818, 9.863], [5.137, 3.048, 13.758], [4.506, 4.257, 7.446], [0.11, 7.644, 7.431], [5.345, 5.358, 8.359], [7.353, 8.85, 11.628], [3.329, 9.028, 7.758], [9.567, 7.525, 5.051], [6.842, 2.643, 6.827], [7.966, 3.311, 10.826], [3.055, 6.621, 14.922], [2.775, 1.918, 13.734], [4.542, 6.948, 15.434], [4.766, 1.773, 10.685], [0.43, 0.613, 13.806], [5.712, 7.068, 10.374], [1.765, 3.967, 11.789], [8.404, 10.256, 13.759], [9.974, 8.818, 12.159], [10.39, 3.532, 22.969], [1.221, 9.026, 13.131], [10.485, 8.806, 14.947], [10.388, 10.223, 21.443], [5.138, 9.105, 21.156], [7.18, 0.419, 16.698], [5.062, 6.386, 18.843], [5.138, 6.383, 20.957], [5.139, 3.853, 21.147], [6.886, 3.534, 22.966], [3.42, 10.408, 19.36], [8.638, 9.108, 21.151], [5.175, 1.072, 18.712], [6.888, 4.972, 21.437], [10.39, 6.339, 22.909], [10.386, 1.09, 22.92], [4.424, 7.258, 17.025], [1.637, 9.103, 21.152], [9.685, 0.43, 16.649], [6.939, 5.307, 19.37], [1.637, 7.631, 22.54], [5.15, 9.786, 17.54], [3.331, 3.769, 17.538], [8.639, 3.858, 21.154], [5.138, 8.302, 14.761], [7.832, 4.945, 13.875], [10.419, 5.243, 19.157], [6.054, 1.524, 15.407], [5.146, 1.132, 20.959], [8.638, 6.385, 20.954], [3.385, 8.779, 22.971], [7.084, 10.316, 19.188], [1.695, 7.85, 17.17], [1.872, 10.388, 17.405], [7.117, 4.012, 17.805], [1.638, 2.384, 22.545], [8.643, 6.819, 18.829], [5.137, 7.632, 22.543], [10.487, 6.219, 15.76], [10.414, 7.812, 19.06], [10.39, 4.97, 21.437], [3.389, 6.336, 22.912], [1.642, 6.38, 20.954], [10.386, 8.78, 22.967], [3.388, 10.217, 21.442], [1.734, 1.244, 18.831], [6.887, 6.34, 22.911], [6.888, 8.781, 22.969], [8.639, 1.138, 20.959], [3.326, 9.027, 17.793], [1.64, 3.851, 21.15], [3.305, 5.146, 19.276], [3.389, 3.53, 22.968], [3.389, 4.969, 21.438], [8.637, 7.635, 22.539], [5.14, 2.386, 22.541], [3.391, 1.088, 22.912], [8.606, 1.095, 18.325], [1.634, 1.131, 20.962], [6.769, 2.331, 18.802], [6.706, 7.68, 18.573], [6.888, 10.223, 21.444], [10.36, 4.307, 17.107], [10.341, 0.288, 19.197], [3.533, 2.346, 18.966], [8.638, 2.385, 22.546], [3.362, 7.695, 19.26], [5.195, 4.707, 17.613], [6.892, 1.09, 22.92], [9.717, 3.576, 15.302], [1.31, 2.871, 17.717], [1.558, 6.582, 18.922], [0.118, 9.334, 17.646], [4.817, 8.974, 12.18], [7.166, 3.253, 15.832], [8.536, 5.468, 17.305], [8.687, 8.364, 17.183], [6.218, 3.077, 12.032], [1.813, 5.289, 17.219], [5.286, 0.285, 14.079], [1.688, 6.557, 15.963], [2.787, 4.335, 12.983], [9.709, 10.463, 14.966], [3.244, 3.787, 15.536], [4.797, 1.975, 16.828], [6.902, 9.254, 17.684], [9.174, 2.289, 12.02], [9.344, 7.572, 15.646], [7.946, 7.408, 14.681], [3.936, 10.414, 10.691]]}, "structure_after_r2SCAN": {"cell_angstrom": [10.5, 10.5, 28.0], "elements": "O O O O O O Si Si O Si Si O Si Si O O O Si O O O O O Si O Si O O O O O O Si O O Si Si Si O Si O O O O Si O O O Si O O Si Si Si O Si O O O Si O Si O O O Si O O O Si O O O Hf O Hf O O Hf O O O O O Hf Hf O O O O O O Hf O Hf O O O O Hf O O O O O O Hf Hf Hf Hf O O Hf O O O Hf Hf O O O Hf O O O Hf Hf Hf O Hf O O O Hf Hf O O Hf O O O O O Hf Mg O O O O Mg O O Al O Al O O Al Mg Al O Mg", "tags": "010010110101110000001111100001100101110110010101000011100010001111111111211221122212122212112112111122211112121122222122212122222121121112112111111111111111111111", "positions_angstrom": [[6.141, 8.973, 7.325], [0.709, 2.737, 12.189], [9.391, 1.949, 9.085], [10.166, 5.298, 6.279], [1.016, 7.641, 9.782], [6.963, 2.756, 8.437], [8.309, 3.218, 9.227], [8.67, 9.616, 12.204], [1.742, 6.793, 5.507], [1.857, 6.681, 10.76], [8.683, 5.002, 6.885], [8.88, 0.47, 11.162], [8.391, 3.593, 14.452], [3.652, 3.324, 13.865], [5.403, 3.307, 6.479], [3.148, 7.397, 7.683], [1.824, 9.548, 8.008], [3.17, 6.574, 6.279], [3.683, 3.306, 8.457], [4.172, 9.455, 9.074], [2.092, 7.509, 12.111], [5.936, 5.862, 14.902], [6.369, 6.696, 12.536], [4.043, 3.061, 10.034], [3.258, 6.17, 10.093], [0.199, 6.823, 6.029], [8.494, 9.266, 6.601], [4.538, 7.1, 5.55], [6.724, 8.22, 5.029], [2.039, 0.194, 11.738], [7.977, 2.352, 13.466], [7.877, 6.436, 6.663], [0.592, 8.653, 8.595], [1.042, 5.282, 11.126], [10.077, 9.801, 9.078], [9.036, 0.414, 9.512], [7.147, 6.236, 13.877], [4.6, 9.443, 13.645], [7.638, 0.006, 8.839], [6.098, 7.941, 11.562], [3.041, 9.48, 13.988], [3.407, 5.007, 6.53], [8.854, 4.558, 8.458], [9.241, 3.012, 17.764], [5.357, 8.448, 5.968], [4.98, 4.35, 10.628], [4.016, 9.436, 6.31], [2.535, 3.097, 10.6], [8.147, 7.855, 5.819], [7.968, 3.675, 6.199], [6.979, 1.038, 6.492], [7.304, 10.127, 7.312], [1.587, 1.382, 12.77], [4.82, 5.837, 9.838], [5.218, 3.055, 13.557], [4.506, 4.257, 7.446], [0.11, 7.644, 7.431], [5.345, 5.358, 8.359], [7.416, 8.867, 11.491], [3.329, 9.028, 7.758], [9.567, 7.525, 5.051], [6.842, 2.643, 6.827], [7.981, 3.308, 10.804], [3.263, 6.581, 14.651], [2.845, 1.924, 13.563], [4.737, 6.916, 15.174], [4.817, 1.798, 10.64], [0.475, 0.629, 13.66], [5.707, 7.122, 10.22], [1.771, 3.968, 11.705], [8.445, 10.207, 13.684], [10.044, 8.825, 12.059], [10.616, 3.525, 22.673], [1.299, 9.047, 13.019], [10.611, 8.827, 14.796], [10.614, 10.215, 21.148], [5.364, 9.097, 20.861], [7.387, 0.474, 16.459], [5.272, 6.397, 18.563], [5.363, 6.375, 20.661], [5.365, 3.845, 20.851], [7.112, 3.526, 22.671], [3.648, 10.391, 19.052], [8.864, 9.1, 20.855], [5.402, 1.062, 18.399], [7.114, 4.964, 21.142], [10.616, 6.331, 22.613], [10.612, 1.082, 22.625], [4.621, 7.23, 16.758], [1.863, 9.095, 20.856], [9.879, 0.448, 16.482], [7.167, 5.335, 19.096], [1.863, 7.623, 22.245], [5.378, 9.77, 17.222], [3.553, 3.768, 17.322], [8.865, 3.85, 20.859], [5.304, 8.299, 14.531], [7.984, 4.885, 13.558], [10.63, 5.24, 18.874], [6.3, 1.542, 15.117], [5.372, 1.124, 20.664], [8.864, 6.378, 20.659], [3.611, 8.771, 22.675], [7.299, 10.296, 18.909], [1.916, 7.851, 16.869], [2.098, 10.399, 17.096], [7.326, 3.998, 17.595], [1.864, 2.376, 22.25], [8.829, 6.824, 18.554], [5.363, 7.624, 22.248], [10.692, 6.216, 15.489], [10.608, 7.807, 18.726], [10.616, 4.962, 21.142], [3.614, 6.329, 22.617], [1.868, 6.372, 20.659], [10.612, 8.772, 22.672], [3.614, 10.209, 21.147], [1.956, 1.226, 18.54], [7.113, 6.332, 22.616], [7.114, 8.773, 22.674], [8.865, 1.13, 20.664], [3.544, 9.028, 17.484], [1.866, 3.843, 20.855], [3.512, 5.151, 19.0], [3.615, 3.523, 22.672], [3.615, 4.961, 21.142], [8.863, 7.628, 22.244], [5.366, 2.378, 22.246], [3.616, 1.081, 22.616], [8.822, 1.107, 18.155], [1.86, 1.123, 20.667], [6.981, 2.324, 18.597], [6.897, 7.693, 18.31], [7.114, 10.216, 21.149], [10.572, 4.299, 16.876], [10.585, 0.256, 18.951], [3.753, 2.323, 18.696], [8.864, 2.377, 22.25], [3.567, 7.706, 18.968], [5.408, 4.712, 17.373], [7.118, 1.083, 22.624], [9.868, 3.582, 15.059], [1.512, 2.873, 17.486], [1.772, 6.598, 18.636], [0.342, 9.333, 17.343], [4.87, 8.986, 12.024], [7.296, 3.349, 15.636], [8.736, 5.48, 17.034], [8.821, 8.374, 16.892], [6.233, 3.047, 11.859], [2.015, 5.294, 16.97], [5.398, 0.302, 13.869], [1.896, 6.528, 15.693], [2.836, 4.353, 12.847], [9.788, 10.462, 14.826], [3.369, 3.797, 15.342], [5.042, 2.003, 16.556], [7.127, 9.253, 17.395], [9.214, 2.281, 11.963], [9.499, 7.52, 15.412], [8.156, 7.346, 14.373], [3.94, 10.456, 10.657]]}, "run_times": ["melt and quench of 2 cells with the learned potential PET-MAD, 64 runs (162 atoms): 2,383 to 5,736 s each on 4 vCPUs (AMD EPYC, Intel Xeon).", "r²SCAN relaxation, 128 runs (162 atoms): 90 to 1,083 s each on 16 vCPUs (AMD EPYC, Intel Xeon).", "HSE06 single point, 4 runs (162 atoms): 473 to 665 s each on 16 vCPUs (AMD EPYC, Intel Xeon)."]}